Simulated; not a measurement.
{"formula": "CuCoAlO4", "space_group": "P4_122", "property": "altermagnetism and spin splitting", "method": {"name": "r²SCAN+U (U = 3 eV on Cu and 2.3 eV on Co)", "program": "dft", "known_error": "Its classing of a given order agreed with a second analysis for all 137 antiferromagnets in our tests, so it is as sure as the calculated order and structure."}, "notes": ["These values belong to the calculated collinear order, which may well not be the real one, and another order would have others.", "The remaining notes are on the crystal's structure and ground state.", "In our tests on ten oxides and oxychlorides of divalent Cu, the gap in r²SCAN with a U missed measured ones by 0.4 eV on average, and was from 1.0 too narrow to 0.4 too wide.", "r²SCAN+U can choose the wrong magnetic order, or give one to a crystal that really has none.", "Where Cu is beyond divalent, the gap and the moments can be false: r²SCAN with a U gave both to LaCuO₃, whose films are paramagnetic metals (Wang et al., arXiv:2504.07369, 2025)."], "caution": "The crystal's structure or ground state is in some doubt; see the notes after the results.", "values": {"is_altermagnet": false, "largest_spin_moment_within_a_sphere_μB": 2.43, "best_other_order_less_best_altermagnet_meV_per_magnetic_atom": -30}, "structure": {"cell": {"a": 5.794, "c": 8.164}, "sites": [["Cu", "4a", 0, 0.2548, 0], ["Co", "4c", 0.2485, 0.2485, 0.375], ["Al", "4b", 0.5, 0.2546, 0], ["O", "8d", 0.0303, 0.2607, 0.7568], ["O", "8d", 0.261, 0.4802, 0.983]], "relaxed_in": "r²SCAN+U (U = 3 eV on Cu and 2.3 eV on Co)", "starting_structure": "a calculated one from the Open Quantum Materials Database"}, "ground_state": {"method": "r²SCAN+U", "program": "dft", "energy_above_hull_meV_per_atom": 52, "magnetic_order": "antiferromagnetic", "kind_of_order_is_decided_in_this_method": false}, "notes_on_the_results": {"notes": ["In the calculated order, spins are parallel out to 2.92 Å, and opposed in 3/4 of the Co–Cu pairs at 3.38 Å and in all at 3.41 Å. The real crystal's pattern can be another.", "It isn't an altermagnet, since a translation takes one spin's atoms to the other's, which makes the two spins' bands the same at every k-point. Of the orders that were searched, the best altermagnet lies 30 meV per Cu or Co atom higher. That compares the best order of each sort on the structure and k-points of the search's rougher runs, and so leaves out what each gains by relaxing.", "The remaining notes are on the crystal's structure and ground state.", "The magnetic order is undecided, since the lowest states are too close to rank with confidence.", "The gap depends on the order: in r²SCAN+U and on the same k-points, another state, with a net moment of 1.0 μB per formula unit, has a gap that is 0.22 eV narrower."]}}